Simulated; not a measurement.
{"formula": "SrAg2Sb2", "space_group": "I4/mmm", "property": "relaxed structure and formation energy", "method": {"name": "r²SCAN+rVV10", "program": "dft"}, "notes": ["A learned potential took the relaxation's first steps, and DFT finished it. No distortion of lower symmetry was looked for, except any that an order of spins or orbitals brings, so the crystal may be unstable against one.", "The values with spin–orbit coupling rest on a further run, with no atom moved. All the others leave it out.", "The hull is built from a list of measured and predicted phases of these elements, in the same method. Most of those were relaxed by a learned potential and then loosely by DFT, which in a few left the potential's cell as it was.", "In our tests the cohesive energies of 22 transition metals missed by 0.4 eV per atom on average, and a compound carries its elements' errors in proportion.", "The states at the Fermi level are averaged over about 0.1 eV.", "The formation energy is relative to fcc Sr (ferromagnetic in r²SCAN+rVV10, unlike the real metal; the moments lower that metal by about 8 meV per Sr atom), fcc Ag and rhombohedral Sb."], "structure": {"cell": {"a": 4.592, "c": 12.363}, "sites": [["Sr", "2a", 0, 0, 0], ["Ag", "4d", 0, 0.5, 0.25], ["Sb", "4e", 0, 0, 0.3816]], "relaxed_in": "r²SCAN+rVV10", "before_relaxation": {"source": "a calculated one from the Open Quantum Materials Database", "space_group": "I4/mmm", "cell": {"a": 4.655, "c": 12.44}, "sites": [["Sr", "2a", 0, 0, 0], ["Ag", "4d", 0, 0.5, 0.25], ["Sb", "4e", 0, 0, 0.3813]]}}, "values": {"formation_energy_eV_per_atom": -0.456, "energy_above_hull_meV_per_atom": 66, "cohesive_energy_eV_per_atom": 3.23, "band_gap_eV": 0.0, "states_at_fermi_level_per_eV_per_atom": 0.43, "unenhanced_sommerfeld_coefficient_mJ_per_K2_per_mol_of_atoms": 1.02, "density_g_per_cm3": 6.97, "volume_Å3_per_atom": 26.07, "magnetic_order": "none", "formation_energy_with_spin_orbit_eV_per_atom": -0.455, "band_gap_with_spin_orbit_eV": 0.0, "states_at_fermi_level_with_spin_orbit_per_eV_per_atom": 0.43, "dimensions_of_bonding": 3, "is_polar": false, "nearest_neighbours_Å": {"Ag–Sb": 2.81, "Sr–Sb": 3.56}, "neighbours": {"Sr": "8 Sb at 3.56 Å and 8 Ag at 3.85 Å", "Ag": "4 Sb at 2.81 Å, 4 Ag at 3.25 Å and 4 Sr at 3.85 Å", "Sb": "4 Ag at 2.81 Å, 1 Sb at 2.93 Å and 4 Sr at 3.56 Å"}, "lowest_mixture_of_other_formulas": [{"formula": "SrAgSb", "space_group": "P6_3/mmc", "share_of_atoms": 0.6, "formation_energy_eV_per_atom": -0.87, "structure_is_by_analogy": true}, {"formula": "Ag", "share_of_atoms": 0.2}, {"formula": "Sb", "share_of_atoms": 0.2}], "energy_above_that_mixture_meV_per_atom": 66}, "notes_on_the_results": {"notes": ["Another structure of this formula, one built by analogy with a form of SrCu₂Sb₂, in space group P4/nmm, lies 33 meV per atom below the crystal. That structure has a formation energy of −0.489 eV per atom and 25.8 Å³ per atom, and is listed with 10 atoms in its primitive cell. On its own mesh of k-points, that structure's gap is zero in r²SCAN+rVV10.", "No lower state came from starting with parallel spins."], "on_the_method": {"known_error": "On compounds with a large volume per atom in our tests, it missed measured formation enthalpies by 0.06 eV per atom and volumes by 1.7% on average. Its competing phases and elements may have used any of our builds. Put on one zero, their energies agreed within 0.13 meV per atom in nine of ten, but about one magnetic run in fifty ended in another state."}}, "run_times": {"relaxation_and_ground_state": ["The learned potential PET-MAD, first guess at the structure, which DFT may not use (5 atoms): 11 s on 4 vCPUs (Intel Xeon).", "r²SCAN+rVV10 single point, 5 runs (5 atoms): from 7 s (243 k-points, light settings) to 14 s (243 k-points, spin-polarised, light settings) on 4 vCPUs (Intel Xeon), summing to 52 s.", "r²SCAN+rVV10 relaxation (5 atoms, 288 k-points, 6 steps): 17 s on 4 vCPUs (Intel Xeon).", "r²SCAN+rVV10 relaxation (5 atoms, 800 k-points, 5 steps): 14 s on 16 vCPUs (Intel Xeon).", "r²SCAN+rVV10 single point with band energies (5 atoms, 400 k-points, bands at 153 k-points): 20 s on 4 vCPUs (Intel Xeon).", "r²SCAN+rVV10 single point with density of states (5 atoms, 147 k-points, 1,176-point k-mesh for the density of states): 13 s on 4 vCPUs (Intel Xeon).", "r²SCAN+rVV10+SOC single point with density of states (5 atoms, 147 k-points, 1,176-point k-mesh for the density of states): 18 s on 16 vCPUs (Intel Xeon).", "Together these used 16 vCPU-minutes."]}}